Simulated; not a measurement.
{"formula": "Na3Ca4(PO4)3(TeO3)", "space_group": "P6_3", "property": "relaxed structure and formation energy", "method": {"name": "r²SCAN", "program": "dft", "known_error": "On oxides and halides in our tests, it missed measured formation enthalpies by 0.07 eV per atom and volumes by 1% on average. Its competing phases and elements may have used any of our builds. Put on one zero, their energies agreed within 0.13 meV per atom in nine of ten, but about one magnetic run in fifty ended in another state."}, "notes": ["A learned potential took the relaxation's first steps, and DFT finished it. No distortion of lower symmetry was looked for, except any that an order of spins or orbitals brings, so the crystal may be unstable against one.", "The values with spin–orbit coupling rest on a further run, with no atom moved. All the others leave it out.", "The hull is built from a list of measured and predicted phases of these elements, in the same method. Most of those were relaxed by a learned potential and then loosely by DFT, which in a few left the potential's cell as it was.", "A label such as Ca1 counts that element's sites, in the structure's order.", "Our list of phases has no other structure of this formula, so none was compared.", "The gap in r²SCAN is typically 20 to 30% too narrow, by our tests."], "values": {"formation_energy_eV_per_atom": -2.734, "energy_above_hull_meV_per_atom": 0, "cohesive_energy_eV_per_atom": 5.3, "band_gap_eV": 5.27, "gap_is_direct": true, "least_direct_gap_eV": 5.27, "density_g_per_cm3": 3.34, "volume_Å3_per_atom": 13.18, "magnetic_order": "none", "formation_energy_with_spin_orbit_eV_per_atom": -2.732, "band_gap_with_spin_orbit_eV": 5.26, "least_direct_gap_with_spin_orbit_eV": 5.26, "dimensions_of_bonding": 3, "is_polar": true, "nearest_neighbours_Å": {"P–O": 1.53, "Te–O": 1.88, "Ca–O": 2.33, "Na–O": 2.33}, "neighbours": {"Na": "8 O (5 at 2.33 to 2.57 and 3 at 2.89 to 2.96 Å) [1 more O at 3.42 Å]", "Ca1": "6 O (3 at 2.38 and 3 at 2.43 Å)", "Ca2": "7 O at 2.33 to 2.57 Å [distorted CaO₇ pentagonal bipyramid]", "P": "4 O (1 at 1.53, 2 at 1.54 and 1 at 1.57 Å)", "Te": "3 O at 1.88 Å [TeO₃ trigonal pyramid]", "O1 and O5": "1 P at 1.54 Å, 2 Ca at 2.33 to 2.57 Å and 1 Na at 2.37 to 2.38 Å", "O2": "1 P at 1.57 Å, 2 Ca at 2.38 and 2.43 Å and 2 Na at 2.57 and 2.89 Å", "O3": "1 P at 1.53 Å, 1 Ca at 2.34 Å and 2 Na at 2.47 and 2.95 Å", "O4": "1 Te at 1.88 Å, 2 Na at 2.33 and 2.96 Å and 2 Ca at 2.38 and 2.45 Å"}, "shortest_distances_of_other_pairs_Å": {"Na–P": 3.01, "Na–Te": 3.26, "Na–Ca": 3.37, "Ca–Ca": 3.46}, "lowest_mixture_of_other_formulas": [{"formula": "NaCaPO4", "space_group": "Pna2_1", "share_of_atoms": 0.808, "formation_energy_eV_per_atom": -2.873, "structure_is_from": "the Materials Project"}, {"formula": "CaTeO3", "space_group": "P4_3", "share_of_atoms": 0.192, "formation_energy_eV_per_atom": -2.134}], "energy_above_that_mixture_meV_per_atom": -3}, "structure": {"cell": {"a": 10.698, "c": 6.917}, "sites": [["Na", "6c", 0.1589, 0.3392, 0], ["Ca", "2a", 0, 0, 0.2679], ["Ca", "6c", 0.056, 0.5403, 0.7288], ["P", "6c", 0.1662, 0.8198, 0.4891], ["Te", "2b", "1/3", "2/3", 0.1727], ["O", "6c", 0.0598, 0.6634, 0.4302], ["O", "6c", 0.08, 0.9007, 0.5229], ["O", "6c", 0.0981, 0.3766, 0.3315], ["O", "6c", 0.161, 0.6157, 0.0404], ["O", "6c", 0.1903, 0.4261, 0.6788]], "relaxed_in": "r²SCAN", "before_relaxation": {"source": "a calculated one from the Materials Cloud three-dimensional crystals database, as copied in the data set Massive Atomic Diversity", "space_group": "P6_3", "cell": {"a": 10.696, "c": 6.93}, "sites": [["Na", "6c", 0.1588, 0.3379, 0], ["Ca", "2a", 0, 0, 0.2631], ["Ca", "6c", 0.0556, 0.5397, 0.7293], ["P", "6c", 0.1674, 0.8193, 0.4879], ["Te", "2b", "1/3", "2/3", 0.1755], ["O", "6c", 0.0581, 0.6616, 0.4324], ["O", "6c", 0.0839, 0.905, 0.5178], ["O", "6c", 0.1028, 0.3833, 0.3275], ["O", "6c", 0.1554, 0.6156, 0.0396], ["O", "6c", 0.1898, 0.4266, 0.6797]]}}, "notes_on_the_results": {"notes": ["Through its 8 O, Na shares faces with 3 Ca, edges with 2 Ca, 2 P and 1 Te, and corners with 6 Na, 1 Ca and 2 P. Through its 6 O, Ca1 shares faces with 2 Ca, edges with 6 Na, and corners with 6 P. Through its 7 O, Ca2 shares faces with 3 Na, edges with 2 Ca and 1 P, and corners with 1 Na, 2 Ca, 3 P and 2 Te. Through its 4 O, P shares edges with 2 Na and 1 Ca, and corners with 2 Na and 5 Ca. Through its 3 O, Te shares edges with 3 Na, and corners with 6 Ca.", "The formation energy is relative to bcc Na, fcc Ca, black P (measured enthalpies usually start from red P or else from white P, which lies higher), trigonal Te and O₂ molecules.", "No moments survive from a start with parallel spins.", "The band gap is direct, at K."]}, "run_times": {"relaxation_and_ground_state": ["The learned potential PET-MAD, first guess at the structure, which DFT may not use (52 atoms): 18 s on 4 vCPUs (AMD EPYC).", "r²SCAN single point, 3 runs (52 atoms): from 17 s (12 k-points) to 1.7 min (96 k-points) on 4 vCPUs, summing to 3.6 min.", "r²SCAN relaxation (52 atoms, 36 k-points, 5 steps): 58 s on 4 vCPUs (AMD EPYC 9R45).", "r²SCAN single point with band energies (52 atoms, 36 k-points, bands at 28 k-points): 58 s on 16 vCPUs (Intel Xeon).", "r²SCAN single point with band energies (52 atoms, 36 k-points, bands at 24 k-points): 4 s on one H100 GPU.", "r²SCAN single point with band energies (52 atoms, 36 k-points, bands at 14 k-points): 2.1 min on 4 vCPUs (Intel Xeon 6975P-C).", "r²SCAN+SOC single point with band energies (52 atoms, 12 k-points, bands at 8 k-points): 2.2 min on 4 vCPUs (AMD EPYC 9R45).", "Together these used 52 vCPU-minutes and 4 s of an H100."]}}